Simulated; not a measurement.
{"material": "amorphous AlPO₄ on 4H-SiC", "family": "amorphous insulators on GaN and silicon carbide", "design": {"channel": "4H-SiC", "host": "P", "guest": "Al", "share": 0.5, "nitrogen": 0}, "what": "one cell of amorphous AlPO₄", "formula": "Al19O76P19", "method": "Quenched from the melt with the learned potential PET-MAD, which also gave the vibrations, and relaxed with its cell in r²SCAN (our DFT code). The gap with vibrations is from one snapshot, so its difference from the gap at rest is noisy. A gap is at Γ. It passes over one filled level for every 20 anions, and up to as many empty ones that are spread over fewer than ten atoms. The optical permittivity is from r²SCAN in VASP.", "check_against_measurements": {"summary": "Barriers for holes were compared with 18 photoemission values from three groups, mostly of simple oxides on GaN. A change of insulator within one group's values was 0.63 eV off, against 1.03 eV for predicting no change, but among the metal oxides alone it was hardly better than predicting no change. Barriers for electrons failed the same check (1.6 eV off, no better than no change), and oxynitrides, the interface's own dipole and the other properties are unchecked.", "properties": {"barrier for holes": {"bar": "missed, with an error in a change of 0.63 eV, where 0.5 was allowed and predicting no change gives 1.03", "least_change_taken_as_resolved": "0.65 eV"}}, "failed": {"barrier for electrons": "an error in a change of 1.63 eV, against a bar of 0.50 and 1.60 for predicting no change"}}, "known_limit": "Against 12 measured cases on GaN and SiC, ten of this method's conduction edges were within about 0.8 eV, as often high as low. MgO's was about 3 eV too low, and that of an oxide of Al and Ti 1.5 eV too high. So a change in the barrier for electrons between insulators was no better than predicting none.", "caveats": ["By our own rule, a cell is partly crystallised if its cations' strongest Bragg peak is over half a perfect crystal's. Glassy ones have 0.15 to 0.4 of it, and some lie between.", "The hybrid's gaps of these glasses can miss those of real films by about 2 eV either way. Silica's is 9.9 eV against a measured 8.9 (Afanas'ev and Stesmans, 2000), and MgO's barriers on GaN are 2.3 eV for holes and 0.1 for electrons, against a measured 1.2 and 2.8 (Supardan and colleagues, 2019)."], "quench_ps": 13.8, "partly_crystallised": false, "density_g_cm3": 2.023, "optical_permittivity_zz": 1.984, "gap_ev": {"r2scan": 5.123, "hse06": 6.24, "dielectric_dependent_pbe0": 9.63, "dielectric_dependent_pbe0_with_vibrations": 9.649}, "cations": {"Al": {"anions_around": 4.474, "median_bond_angstrom": 1.794}, "P": {"anions_around": 4.0, "median_bond_angstrom": 1.532}}, "largest_force_left_ev_angstrom": 0.043, "structure_from_learned_potential": {"lattice_angstrom": [[12.366, 0.0, 0.0], [0.0, 12.366, 0.0], [0.0, 0.0, 12.366]], "sites_fractional": [["O", 0.2511, 0.915, 0.9224], ["O", 0.6753, 0.8598, 0.6503], ["O", 0.2656, 0.3059, 0.8146], ["Al", 0.4856, 0.3558, 0.5153], ["O", 0.2215, 0.1281, 0.9037], ["P", 0.3499, 0.8432, 0.9246], ["P", 0.965, 0.1296, 0.8107], ["O", 0.1348, 0.5713, 0.2602], ["O", 0.5072, 0.2462, 0.6095], ["O", 0.8354, 0.3762, 0.4354], ["O", 0.4969, 0.6293, 0.7216], ["O", 0.9727, 0.0928, 0.6861], ["O", 0.0597, 0.3846, 0.225], ["O", 0.8324, 0.7277, 0.6122], ["O", 0.0837, 0.3845, 0.4551], ["P", 0.7385, 0.5864, 0.8278], ["Al", 0.9546, 0.4489, 0.4731], ["P", 0.1871, 0.923, 0.4147], ["O", 0.4353, 0.8915, 0.4366], ["P", 0.3531, 0.3591, 0.3075], ["O", 0.7693, 0.6046, 0.9387], ["Al", 0.0419, 0.1289, 0.4674], ["Al", 0.2262, 0.0819, 0.5869], ["Al", 0.504, 0.6328, 0.5577], ["O", 0.4675, 0.4521, 0.0317], ["O", 0.5044, 0.4844, 0.5801], ["O", 0.3098, 0.5429, 0.7543], ["O", 0.318, 0.3549, 0.5795], ["Al", 0.136, 0.7237, 0.2868], ["O", 0.0419, 0.1887, 0.3465], ["O", 0.0301, 0.767, 0.6188], ["O", 0.3933, 0.3368, 0.1886], ["Al", 0.3422, 0.2027, 0.8842], ["O", 0.5646, 0.9705, 0.198], ["O", 0.42, 0.0831, 0.151], ["O", 0.842, 0.5438, 0.7547], ["P", 0.0532, 0.5044, 0.2006], ["O", 0.1929, 0.7486, 0.1547], ["Al", 0.367, 0.6153, 0.3164], ["O", 0.936, 0.543, 0.2144], ["O", 0.6283, 0.3592, 0.4605], ["Al", 0.3541, 0.7681, 0.4636], ["O", 0.1161, 0.3295, 0.9895], ["O", 0.3701, 0.2701, 0.0054], ["O", 0.7453, 0.4501, 0.6006], ["P", 0.3849, 0.3764, 0.0659], ["P", 0.3127, 0.7481, 0.1325], ["Al", 0.4507, 0.9469, 0.1125], ["Al", 0.3075, 0.4038, 0.7159], ["O", 0.9548, 0.5741, 0.4141], ["O", 0.1312, 0.0144, 0.483], ["O", 0.1621, 0.5049, 0.8987], ["P", 0.9189, 0.8098, 0.5714], ["O", 0.9155, 0.0707, 0.5043], ["Al", 0.1638, 0.9928, 0.8361], ["P", 0.8798, 0.0375, 0.6166], ["O", 0.7098, 0.6941, 0.7641], ["O", 0.3265, 0.7435, 0.0049], ["O", 0.773, 0.0743, 0.6576], ["O", 0.3356, 0.4791, 0.3203], ["O", 0.388, 0.7184, 0.5898], ["O", 0.7579, 0.2519, 0.5754], ["O", 0.6435, 0.6707, 0.5688], ["O", 0.456, 0.657, 0.4173], ["P", 0.1568, 0.4444, 0.0024], ["Al", 0.1073, 0.3072, 0.3318], ["O", 0.4456, 0.1726, 0.7934], ["O", 0.0945, 0.8551, 0.7909], ["O", 0.3655, 0.8524, 0.172], ["O", 0.0257, 0.0437, 0.8735], ["O", 0.3535, 0.0664, 0.5197], ["P", 0.5159, 0.2538, 0.7316], ["O", 0.2639, 0.7048, 0.3621], ["Al", 0.1487, 0.2491, 0.8765], ["O", 0.847, 0.1498, 0.8323], ["P", 0.7036, 0.746, 0.6454], ["O", 0.0778, 0.5118, 0.0743], ["O", 0.1567, 0.4327, 0.6793], ["P", 0.0946, 0.7504, 0.7308], ["O", 0.1429, 0.2, 0.5567], ["O", 0.7939, 0.6584, 0.3139], ["O", 0.4444, 0.9069, 0.9754], ["O", 0.6545, 0.4989, 0.7995], ["O", 0.2118, 0.0323, 0.7113], ["P", 0.8433, 0.4415, 0.6838], ["O", 0.2808, 0.9883, 0.3514], ["O", 0.2393, 0.8559, 0.5021], ["Al", 0.7627, 0.212, 0.7189], ["O", 0.266, 0.4393, 0.0667], ["P", 0.7384, 0.3527, 0.509], ["O", 0.8969, 0.9155, 0.6439], ["O", 0.3737, 0.651, 0.1774], ["O", 0.6317, 0.241, 0.7694], ["O", 0.4372, 0.3192, 0.3857], ["O", 0.0295, 0.2351, 0.8073], ["P", 0.9087, 0.636, 0.3128], ["Al", 0.5358, 0.4978, 0.7243], ["P", 0.3908, 0.0036, 0.4194], ["Al", 0.3625, 0.6797, 0.7243], ["O", 0.2483, 0.2966, 0.3224], ["Al", 0.1617, 0.5532, 0.7608], ["O", 0.5933, 0.1784, 0.2325], ["O", 0.4678, 0.3712, 0.7614], ["O", 0.1209, 0.8684, 0.3316], ["O", 0.4666, 0.0753, 0.3526], ["O", 0.8324, 0.3402, 0.7498], ["O", 0.3763, 0.7891, 0.8197], ["O", 0.9928, 0.7212, 0.2836], ["Al", 0.1729, 0.3452, 0.5647], ["O", 0.9248, 0.8347, 0.4576], ["O", 0.0476, 0.6474, 0.7822], ["P", 0.5216, 0.0858, 0.2279], ["O", 0.9452, 0.4475, 0.6159], ["O", 0.2068, 0.7041, 0.6993]]}, "structure_after_r2scan": {"lattice_angstrom": [[12.348, 0.027, -0.443], [0.027, 12.318, -0.156], [-0.443, -0.156, 12.524]], "sites_fractional": [["O", 0.2697, 0.9206, 0.9249], ["O", 0.6668, 0.8649, 0.6262], ["O", 0.2891, 0.3105, 0.8156], ["Al", 0.4816, 0.3514, 0.5229], ["O", 0.2555, 0.1312, 0.8965], ["P", 0.3567, 0.8344, 0.9344], ["P", 0.9895, 0.1339, 0.801], ["O", 0.1285, 0.5716, 0.2424], ["O", 0.5108, 0.2477, 0.6204], ["O", 0.8225, 0.3839, 0.4363], ["O", 0.4976, 0.6358, 0.7178], ["O", 0.9822, 0.074, 0.6862], ["O", 0.0606, 0.3789, 0.2204], ["O", 0.8199, 0.7269, 0.5884], ["O", 0.0725, 0.3869, 0.4573], ["P", 0.7513, 0.6096, 0.8193], ["Al", 0.9457, 0.4566, 0.4669], ["P", 0.1715, 0.9214, 0.4084], ["O", 0.4205, 0.8857, 0.443], ["P", 0.3339, 0.3479, 0.3187], ["O", 0.7875, 0.6396, 0.928], ["Al", 0.0284, 0.1298, 0.4638], ["Al", 0.2194, 0.0814, 0.5852], ["Al", 0.4903, 0.6305, 0.557], ["O", 0.4738, 0.4486, 0.1241], ["O", 0.5002, 0.4836, 0.5828], ["O", 0.3154, 0.5455, 0.7607], ["O", 0.3163, 0.3544, 0.583], ["Al", 0.1212, 0.7248, 0.2713], ["O", 0.0189, 0.1917, 0.3468], ["O", 0.0162, 0.7591, 0.6316], ["O", 0.3512, 0.306, 0.2004], ["Al", 0.3717, 0.2132, 0.8911], ["O", 0.5616, 0.953, 0.2331], ["O", 0.4299, 0.0722, 0.1583], ["O", 0.8512, 0.563, 0.7512], ["P", 0.0493, 0.4953, 0.1852], ["O", 0.178, 0.753, 0.1455], ["Al", 0.3485, 0.608, 0.3129], ["O", 0.9306, 0.5325, 0.1882], ["O", 0.6206, 0.3558, 0.4687], ["Al", 0.3379, 0.7633, 0.4619], ["O", 0.135, 0.3174, 0.9775], ["O", 0.3957, 0.284, 0.0133], ["O", 0.7448, 0.4577, 0.6026], ["P", 0.3868, 0.3719, 0.0992], ["P", 0.2981, 0.7471, 0.1317], ["Al", 0.4563, 0.9319, 0.13], ["Al", 0.3141, 0.4069, 0.7172], ["O", 0.9473, 0.5671, 0.3873], ["O", 0.1193, 0.0149, 0.4754], ["O", 0.1696, 0.4994, 0.8997], ["P", 0.9142, 0.8046, 0.5646], ["O", 0.9066, 0.073, 0.5049], ["Al", 0.1854, 0.9981, 0.8343], ["P", 0.8778, 0.0374, 0.6141], ["O", 0.7161, 0.7111, 0.749], ["O", 0.3131, 0.7398, 0.0063], ["O", 0.7794, 0.0831, 0.66], ["O", 0.3197, 0.4698, 0.3176], ["O", 0.3729, 0.7134, 0.5881], ["O", 0.7696, 0.2593, 0.5774], ["O", 0.6304, 0.668, 0.5614], ["O", 0.4378, 0.6516, 0.4189], ["P", 0.1644, 0.4355, 0.9982], ["Al", 0.0904, 0.3061, 0.3358], ["O", 0.4778, 0.1858, 0.8098], ["O", 0.1064, 0.8603, 0.7905], ["O", 0.3554, 0.8499, 0.1752], ["O", 0.0538, 0.0578, 0.8743], ["O", 0.3437, 0.0642, 0.5228], ["P", 0.5352, 0.2647, 0.7402], ["O", 0.2481, 0.7028, 0.3542], ["Al", 0.1747, 0.2459, 0.8634], ["O", 0.8765, 0.167, 0.8254], ["P", 0.6972, 0.751, 0.6282], ["O", 0.0735, 0.4911, 0.0619], ["O", 0.1604, 0.4323, 0.6812], ["P", 0.0984, 0.7514, 0.7363], ["O", 0.1352, 0.2003, 0.5554], ["O", 0.7828, 0.6443, 0.2763], ["O", 0.4577, 0.8825, 0.9967], ["O", 0.6683, 0.5177, 0.7972], ["O", 0.2155, 0.0322, 0.7072], ["P", 0.8528, 0.4592, 0.6799], ["O", 0.2655, 0.9847, 0.3523], ["O", 0.2235, 0.8524, 0.4955], ["Al", 0.7827, 0.2268, 0.7189], ["O", 0.2729, 0.441, 0.0698], ["P", 0.7355, 0.3571, 0.5124], ["O", 0.8825, 0.9125, 0.6286], ["O", 0.3543, 0.6472, 0.1785], ["O", 0.6562, 0.2606, 0.7699], ["O", 0.4274, 0.3144, 0.3937], ["O", 0.0586, 0.2332, 0.78], ["P", 0.8988, 0.626, 0.2848], ["Al", 0.5445, 0.5067, 0.7233], ["P", 0.3776, 0.9989, 0.4249], ["Al", 0.361, 0.6806, 0.7234], ["O", 0.2318, 0.2902, 0.3477], ["Al", 0.1676, 0.5529, 0.7665], ["O", 0.5963, 0.1628, 0.2688], ["O", 0.4857, 0.382, 0.7667], ["O", 0.1036, 0.8691, 0.32], ["O", 0.452, 0.069, 0.3632], ["O", 0.8574, 0.3582, 0.7445], ["O", 0.3792, 0.7794, 0.8307], ["O", 0.9784, 0.7154, 0.2636], ["Al", 0.1696, 0.3453, 0.5652], ["O", 0.935, 0.8218, 0.4544], ["O", 0.0608, 0.6519, 0.7952], ["P", 0.522, 0.0724, 0.2519], ["O", 0.9451, 0.475, 0.6078], ["O", 0.2045, 0.7025, 0.6972]]}, "run_times": ["r²SCAN and HSE06 on the channel's crystal in our DFT code (8 atoms): 8 s on 16 vCPUs (Intel Xeon).", "melt, quench and vibrations of the glass with PET-MAD, 6 runs (114 atoms): 1,860 to 2,666 s each on 4 vCPUs (AMD EPYC, Intel Xeon).", "r²SCAN relaxation of the glass in our DFT code, 6 runs (114 atoms): 264 to 468 s each on 16 vCPUs (AMD EPYC, Intel Xeon).", "levels of the glass in our DFT code, once with HSE06 and twice with dielectric-dependent PBE0, 6 runs (114 atoms): 201 to 422 s each on 16 vCPUs (AMD EPYC).", "melt and quench of the insulator on the channel with PET-MAD, 10 runs (288 atoms): 722 to 8,036 s each on 16 vCPUs (AMD EPYC, Intel Xeon).", "r²SCAN relaxation of the stack in our DFT code, 10 runs (384 atoms): 205 to 614 s each on 16 vCPUs (AMD EPYC, Intel Xeon)."]}